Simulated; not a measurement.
{"material": "amorphous La₅₉Hf₄₁ oxide", "nominal_atomic_percent": {"Hf": 15.16, "La": 21.81, "O": 63.03}, "how_its_cells_were_made": "The learned potential PET-MAD-S 1.6 cooled 6 melts of about 100 atoms (starting temperature 4300 to 4500 K) at 95 to 290 K/ps, with its pressure corrected to DFT's, to 45% of their starting temperature, and then to 300 K in a few ps. VASP, in r²SCAN+rVV10 without spin, then relaxed each glass's atoms and volume at 0 K. Springs kept the hot anions from pairing. So fast a quench leaves more disorder than a real glass has, and the composition may really crystallise or unmix.", "cell": "Number 5 of 6. One cell's values scatter about the glass's.", "atoms_in_the_cell": {"Hf": 15, "La": 22, "O": 63}, "structure": {"method": "A learned potential's quench, last relaxed in r²SCAN+rVV10 by our DFT code.", "cubic_cell_side_angstrom": 11.475, "positions_angstrom": {"Hf": [[4.46, 9.82, 7.04], [9.66, 3.89, 11.12], [9.84, 8.02, 6.8], [7.44, 11.47, 6.35], [7.58, 10.23, 9.21], [4.9, 9.58, 10.9], [6.53, 7.56, 6.45], [0.41, 7.42, 3.71], [6.14, 4.43, 0.02], [7.42, 1.98, 3.79], [5.66, 4.81, 3.77], [10.66, 1.5, 5.51], [0.27, 6.78, 0.48], [1.81, 0.44, 10.84], [1.94, 4.17, 3.73]], "La": [[1.95, 8.53, 9.27], [10.64, 9.88, 0.18], [2.36, 9.8, 2.15], [5.25, 1.58, 9.46], [8.12, 6.92, 9.91], [4.28, 1.58, 1.73], [0.14, 5.5, 8.11], [8.26, 6.78, 1.99], [1.77, 3.83, 11.08], [7.99, 3.83, 7.92], [3.93, 6.67, 1.15], [4.42, 1.52, 5.39], [10.58, 1.22, 8.87], [3.27, 6.86, 5.66], [11.22, 1.67, 2.16], [4.67, 5.85, 8.95], [5.88, 9.99, 3.44], [1.26, 10.35, 5.92], [9.86, 4.57, 4.67], [7.95, 0.93, 0.41], [2.27, 2.83, 7.51], [9.56, 10.0, 3.71]], "O": [[6.0, 5.57, 1.96], [0.27, 1.81, 11.1], [5.35, 2.85, 3.56], [7.78, 8.85, 2.56], [1.22, 6.19, 10.29], [9.78, 6.08, 6.59], [3.78, 11.4, 3.24], [9.55, 0.04, 6.44], [2.14, 3.03, 2.02], [0.02, 0.13, 4.21], [4.52, 2.53, 7.52], [2.09, 8.52, 4.17], [10.13, 6.38, 3.24], [9.26, 2.66, 1.19], [7.07, 6.16, 7.87], [6.63, 9.69, 7.43], [7.28, 0.66, 8.26], [8.87, 8.72, 8.48], [1.18, 8.58, 0.05], [3.84, 7.85, 10.51], [0.61, 1.15, 6.91], [8.18, 8.4, 5.61], [1.51, 6.5, 2.05], [9.39, 2.08, 3.99], [9.66, 11.32, 1.69], [0.22, 3.12, 4.21], [6.22, 3.92, 9.51], [5.56, 11.04, 5.68], [1.04, 11.34, 1.15], [9.92, 3.06, 6.71], [0.06, 7.88, 7.94], [4.65, 8.94, 1.44], [5.08, 8.55, 5.26], [2.8, 3.24, 5.18], [11.3, 8.8, 2.36], [7.65, 4.17, 3.83], [6.51, 0.81, 2.35], [5.78, 5.95, 5.38], [8.13, 5.0, 0.24], [2.91, 1.95, 10.03], [9.55, 5.07, 9.36], [10.99, 8.62, 5.21], [6.96, 1.93, 5.75], [3.55, 11.11, 0.16], [2.62, 5.37, 7.65], [9.17, 11.05, 10.17], [0.8, 10.81, 9.61], [5.92, 2.43, 0.25], [1.06, 5.75, 4.79], [6.27, 11.21, 10.62], [2.64, 8.8, 6.93], [11.23, 4.74, 0.56], [4.83, 7.68, 7.62], [9.86, 7.49, 0.19], [4.17, 10.19, 9.04], [7.78, 11.35, 4.32], [3.69, 5.38, 3.52], [0.57, 3.39, 8.99], [8.9, 2.5, 9.85], [6.02, 6.32, 10.81], [6.75, 8.82, 10.36], [3.17, 11.38, 6.59], [4.04, 4.66, 11.39]]}}, "density": {"method": "The volume that VASP's r²SCAN+rVV10 gave after the learned potential's quench.", "known_error": "It was 4% from the measured density (root mean square) in 45 oxide glasses and dense films.", "g_per_cm3": 7.41}, "thermal_conductivity": {"method": "Calculated by the harmonic theory of Allen and Feldman, in r²SCAN+rVV10 without spin, by our plane-wave PAW DFT code. That relaxed the cell's atoms again at its volume, to 0.003 eV/Å, and found its force constants by perturbation theory, at 500 eV and Γ. They were interpolated to 4×4×4 wavevectors, with the long-ranged forces of the Born charges. A mode's diffusivity sums its couplings to the others by the heat flux, and we gave that sum's delta function a Gaussian's standard deviation of 0.9 meV, which is four spacings of the lower half of the modes. The modes have Bose–Einstein statistics, and the structure is frozen at every temperature. Anharmonicity, the long free paths of sound waves, any electrons' heat and a film's interfaces are left out.", "known_error": "It usually reads low, and it failed its check on films. For about 55 bulk oxide glasses at room temperature, it gave a median 0.8 of the measured value, and 0.65 to 1.1 for eight in ten. About a quarter of those were measured as diffusivities, which we multiplied by our own heat capacities. For 19 oxide and nitride films the median was 0.8 too, but that range was 0.5 to 1.6, and it predicted the changes between one laboratory's films no better than assuming none. In–Zn and In–Ga–Zn oxides read 0.45 to 0.75, and no oxide of Hf or Zr could be checked. Other temperatures are nearly unchecked, and the cold values can be much lower still, as Si₃N₄'s was at 100 K.", "at_300_k_w_per_m_k": 0.742, "along_x_y_and_z_at_300_k_w_per_m_k": [0.767, 0.734, 0.725], "by_temperature_w_per_m_k": {"100 K": 0.407, "150 K": 0.543, "200 K": 0.637, "250 K": 0.7, "300 K": 0.742, "400 K": 0.792, "500 K": 0.819, "600 K": 0.835}}, "dielectric_response": {"method": "Perturbation theory in r²SCAN+rVV10 by our DFT code, on a shifted 2×2×2 mesh, with the ions' part from the harmonic modes at Γ. One soft mode can dominate that part in a cell.", "known_error": "These weren't themselves checked against measurements. In 356 oxide cells both constants were a median 2% above those of a method in VASP, whose static constant erred by about 25% against measured oxides. That one was 1.6 to 1.8 times too high for five of nine films with much La or Zr, and only 0.4 to 0.6 of the four highest measured constants, those of Nb₂O₅, SrTa₂O₆, LaLuO₃ and a bismuth borate.", "electronic_dielectric_constant": 4.25, "static_dielectric_constant": 24.0, "mean_born_charges_e": {"Hf": 4.75, "La": 4.15, "O": -2.58}}, "notes_on_the_results": {"remarks": ["1 of the 6 melts showed Bragg peaks at first, and ended amorphous only when cooled again, faster."]}, "run_times": ["r²SCAN+rVV10 relaxation, perturbation theory with a field and Allen–Feldman sums in our DFT code (100 atoms): 880 s on 16 vCPUs (AMD EPYC)."]}